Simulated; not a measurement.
{"fragment": "Al(CH3)3", "formula": "AlC3H9", "covered_by": "hfac*, 3 in the cell, or 1.7 a nm²", "abbreviations": {"hfac": "hexafluoroacetylacetonate, C5HO2F6"}, "face": "Rh(211)", "about": "Part of a network of reactions for the thermal atomic layer deposition of Rh on itself. The slab was cut from the crystal at rev-vdW-DF2's lattice (a = 3.811 Å), and is 8.4 Å thick, with its lowest 50% of atoms held. It has (111) terraces three atoms wide, between (100) steps. In rev-vdW-DF2's tests of this slab with Cl, CO and an adatom, a finer k-mesh than the energies' moved an energy of adsorption by up to 0.02 eV (1.3%), a wider cell (where the site was the same) by 0.006 eV (0.4%), and more held layers by 0.03 eV (1.7%), where the percentages are of those energies' mean size. The clean slab has no moment in rev-vdW-DF2, but r²SCAN+rVV10 has a magnetic state that is 2 meV an atom lower, which isn't used.", "method": "Plane-wave PAW DFT in our DFT code. rev-vdW-DF2 made the structures and vibrations, from starts that learned potentials proposed, and r²SCAN+rVV10, optB88-vdW and RPBE are single points on those structures. optB88-vdW is close kin to rev-vdW-DF2, so their agreement shows little. RPBE has no dispersion, so it binds large fragments too weakly, to the slab and to each other. A star marks what is adsorbed. Energies are electronic, with no zero-point energy unless they say so. PET-MAD ran with D3 dispersion. The slab is Rh120, with its lowest 60 atoms held, in a cell of 1.78 nm² by 30 Å, with a dipole correction. Its k-mesh is 2×2 shifted for structures and 2×2 shifted for energies, which are extrapolated from a Gaussian smearing of 0.2 eV. Each energy had a search for lower electronic states. rev-vdW-DF2's also tested for a magnet, and the other methods have spin only where it found one. In a bond or a structure the slab's atoms are marked (s) and the layer's (l), and z is from the slab's highest atom under the layer alone. Atoms count as bonded within 1.22 times the sum of their covalent radii plus 0.1 Å, and hollows of different stacking aren't told apart. Wavenumbers are with the slab held still, so by the reduced mass the stretch of a bond to one of its atoms is too low, by up to about half where that atom is much the lighter. The layer is held still too, so the stretch of a heavy atom's bond to one of its light atoms can be several times too low. The layer's copies are spectators, and whatever the equation names is added to them. Every structure has that same count, which stay whole on the slab but are arranged anew, and its energy is taken against the layer alone, as its own search arranged it, which needn't be the lowest way. What is added can squeeze the spectators into the rest of a small cell, which can cost more than on a wide face at this coverage. Only a metal atom that is added, bare or in a complex, may bond to spectators, and not if one of its ligands is their like. Any other bond to one counts as another species, and so as another step. Whether such a layer would form, or last at a process's temperature, isn't tested here.", "the_layer_alone_in_rev-vdW-DF2": {"copies_by_their_bonds": {"C to 1 Rh (×2); O to 1 Rh (×2)": 3}}, "known_errors": ["Against 9 binding energies of H, O and small molecules on Ru, Rh and Ir, derived from measurements, the mean absolute error was 0.33 eV (29% of the mean size) in rev-vdW-DF2, 0.49 (43%) in r²SCAN+rVV10, 0.33 (29%) in optB88-vdW and 0.29 (25%) in RPBE. In rev-vdW-DF2, all of them were too strong. RPBE's error is mostly that of NH₃ and two alkanes, which it binds too weakly or not at all. In rev-vdW-DF2, 7 differences between them of over 0.2 eV (0.61 on average) were 25% off, and 100% had the right sign. So rev-vdW-DF2 missed our pass mark (0.2 eV and 25%, with differences under 50% off and 85% right in sign). Trends between faces are barely tested. No measured case had a halogen, a precursor or a large ligand, or was on Mo or a compound.", "In all 26 whole reactions that were checked against tabulated enthalpies (of metal halides, carbonyls and RuO₄), all four methods put the way from the gaseous precursor to the film too far uphill, by a mean 1.6 to 1.9 eV a molecule (47% to 57% of the mean size). Their spread doesn't show this error, and how it's shared among the steps is unknown.", "That check is of clean faces. Among spectators only two values were checked, water's binding among O on Ru and CO's barrier to burning among O on Rh (with 0.44 of a layer, against the measured 0.5), and the mean absolute error was 0.18 eV (20% of the mean size) in rev-vdW-DF2, 0.33 (37%) in r²SCAN+rVV10, 0.18 (21%) in optB88-vdW and 0.27 (30%) in RPBE. These are too few for a pass.", "A lower arrangement may exist. A fragment that is no step's reactant has seldom had such a start.", "Of 161 random states and tops on covered faces, a search twice as long from another seed found one lower by over 0.1 eV for 29 (18%), by 1.12 eV at most, and only a higher one for 25. It found one for 1 of the 2 that had none.", "In 14 random cases with no spin in the narrower cells, VASP's r²SCAN+rVV10 gave the saddles' heights over their two ends within 0.008 eV of this program's on average (1.0% of their mean size), and 0.04 eV at worst."], "search": "The learned potential PET-MAD relaxed 56 starts, and then 32 changes to the lowest. The starts brought the free molecule down onto the layer or into a hole in it, or took its poses from the clean face, so a lower form may lie behind a barrier. Some were set aside, as it broke up (8 starts). Another learned potential relaxed the lowest again. DFT relaxed 6 of the proposed structures.", "reaction": "Al(CH3)3(g) → Al(CH3)3*", "its_energy_eV": {"covered": {"rev-vdW-DF2": -2.29, "r²SCAN+rVV10": -3.02, "optB88-vdW": -2.12, "RPBE": 0.49, "range": "3.51 eV, 177% of their mean size (0.90 eV without RPBE)", "signs": "differ, but only by RPBE's"}, "clean": {"rev-vdW-DF2": -2.34, "r²SCAN+rVV10": -2.84, "optB88-vdW": -2.24, "RPBE": -0.77}}, "rise_from_the_clean_face_eV": {"rev-vdW-DF2": 0.05, "r²SCAN+rVV10": -0.18, "optB88-vdW": 0.12, "RPBE": 1.25, "range": "1.43 eV, 358% of their mean size (0.30 eV without RPBE)", "signs": "differ"}, "entrance": "PET-MAD pressed the molecule through the layer onto the slab and lifted it off in several ways, and DFT relaxed only the highest point of the lowest one or two, with the height of its centre held and springs that keep its bonds from stretching far, which can raise it. A point whose layer then moved by over 0.8 Å is passed over, so the easiest way in may be lower. It lay 5.8 Å from the slab, and at -0.12 eV against the free molecule in rev-vdW-DF2. So no clear barrier over the gas was seen, but the potential may hide one further in. The layer moved by up to 0.7 Å in that relaxation, so a point further in may lie higher.", "in_rev-vdW-DF2": {"bonded": "Al to 5 Rh; C to 1 Rh (×3)", "bonded_on_the_clean_face": "Al to 4 Rh; C to 1 Rh (×3); H to 1 Rh", "bonds_to_the_slab_Å": {"Al1–Rh(s)": [2.51, 2.52, 2.52, 2.56, 2.56], "C2–Rh(s)": [2.16], "C6–Rh(s)": [2.16], "C10–Rh(s)": [2.2]}, "own_bonds_Å": {"Al1–C2": 2.28, "Al1–C6": 2.3, "Al1–C10": 2.23}, "bader_charge_e": 1.16, "bader_charges_e": {"Al1": 2.15, "C2": -0.44, "C6": -0.42, "C10": -0.48}, "work_function_eV": {"the_layer_alone": 5.8, "with_it": 5.61}, "wavenumbers_cm-1": "103 141 168 176 194 208 233 243 266 288 298 325 403 409 421 577 603 630 696 700 726 1165 1186 1210 1344 1365 1375 1390 1401 1423 2848 2859 2920 2925 2970 3010 3027 3039 3070", "to_the_nearest_spectators_Å": ["H3–F(l) 2.26", "H12–O(l) 2.79", "C2–F(l) 2.95"], "structure_Å": "Al1 0.00 0.00 0.60; C2 -0.72 -1.68 1.96; H3 0.25 -2.18 2.00; H4 -1.47 -2.36 2.39; H5 -0.75 -0.81 2.65; C6 -1.10 1.67 1.72; H7 -2.00 1.78 2.35; H8 -0.40 1.12 2.38; H9 -0.65 2.65 1.53; C10 1.96 0.38 1.59; H11 2.96 -0.05 1.80; H12 1.92 1.39 2.02; H13 1.34 -0.30 2.23; Rh(s) -0.16 1.39 -1.55; Rh(s) 0.37 -1.31 -1.52; Rh(s) 2.22 0.47 -0.59; Rh(s) -2.24 1.00 0.01; Rh(s) -1.73 -1.73 0.06; F(l) 1.72 -3.55 3.04; O(l) 4.31 2.81 1.86; F(l) -3.26 -0.31 2.57"}, "notes": ["Some of the clean face's values are from a cell of another width."], "doubts": ["Some of these results are doubtful; see the notes after them."], "notes_on_the_results": {"doubts": ["In rev-vdW-DF2 1 of 6 starts of Al(CH3)3* didn't stay as they were. The lowest of those became Al(CH3)2* + CH3*, 0.22 eV above the given state, which may be short-lived.", "On PET-MAD 8 of 56 starts of Al(CH3)3* broke up, so it may split where it reaches the slab, as most of those starts put it in a ready hole in the layer. Its state is only the lowest that stayed whole.", "In rev-vdW-DF2 3 of 5 starts of Al(CH3)3* on the clean face didn't stay as they were. The lowest of those became Al(CH3)* + 2 CH3*, 1.49 eV below the given state, which may be short-lived.", "On PET-MAD 56 of 112 starts of Al(CH3)3* on the clean face broke up, so it may split as it lands. Its state is only the lowest that stayed whole."]}, "run_times": ["a search for a fragment's layers with the learned potential PET-MAD (218 atoms): 7,872 s on 16 vCPUs (AMD EPYC).", "anneals by molecular dynamics, and relaxations with a learned potential, and not DFT (162 atoms): 142 s on one shared H100.", "relaxations with a learned potential, and not DFT, 2 runs (162 to 175 atoms): 3 to 4 s each on one shared H100.", "rev-vdW-DF2 relaxation of a slab in our DFT code, 11 runs (162 to 175 atoms): 321 to 2,250 s each on 16 vCPUs (AMD EPYC, Intel Xeon).", "rev-vdW-DF2 single point on a slab in our DFT code, with a search for lower electronic states, 5 runs (162 to 175 atoms): 109 to 1,235 s each on 16 vCPUs (AMD EPYC, Intel Xeon).", "a search for a fragment's poses with the learned potential PET-MAD (133 atoms): 3,370 s on 16 vCPUs (Intel Xeon).", "a search for a fragment's poses among spectators with the learned potential PET-MAD (175 atoms): 2,243 s on 16 vCPUs (AMD EPYC).", "r²SCAN+rVV10 single point on a slab in our DFT code, with a search for lower electronic states, 4 runs (162 to 175 atoms): 405 to 580 s each on 16 vCPUs (AMD EPYC, Intel Xeon).", "optB88-vdW single point on a slab in our DFT code, with a search for lower electronic states, 4 runs (162 to 175 atoms): 151 to 296 s each on 16 vCPUs (AMD EPYC, Intel Xeon).", "RPBE single point on a slab in our DFT code, with a search for lower electronic states, 4 runs (162 to 175 atoms): 96 to 216 s each on 16 vCPUs (AMD EPYC, Intel Xeon).", "rev-vdW-DF2 force constants of an adsorbate by finite differences in our DFT code, 3 runs (175 atoms): 1,607 to 2,493 s each on 16 vCPUs (AMD EPYC, Intel Xeon).", "rev-vdW-DF2 relaxation with a molecule's height held in our DFT code, with the learned potential PET-MAD choosing the steps, 2 runs (175 atoms): 527 to 697 s each on 16 vCPUs (AMD EPYC).", "a run of our DFT code that needed more memory, 2 runs (162 to 175 atoms): 493 to 494 s each on 16 vCPUs (AMD EPYC).", "rev-vdW-DF2 single point on a slab in our DFT code, with a search for lower electronic states, 2 runs (162 to 175 atoms): 445 to 453 s each on 32 vCPUs (AMD EPYC)."]}